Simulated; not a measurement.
{"formula": "MoCo3", "space_group": "P6_3/mmc", "property": "surface energy and work function", "of": {"face": "(1 0 -1 1)", "termination": "MoCo, with 2 Co at 1.01 Å beneath it as cut"}, "method": {"name": "r²SCAN on a slab", "program": "dft", "known_error": "In our r²SCAN tests on four faces of Fe and Ni, work functions were 0.25 to 1.0 eV too low, and Fe's mean surface energy matched measurement; other magnets' are untested."}, "notes": ["The slab was started in the crystal's magnetic order, and no other was tried at the face.", "The surface stress is rough: in our test on one face of a metal, it went from 0.8 to 1.9 N/m with the mesh and the thickness.", "The moments are sizes, for each element's outermost atoms, however deep those lie. Each is within a sphere whose radius is about 0.4 of its atom's shortest bond, so a change in that bond at the face changes the value by that alone.", "The cut breaks 32.7 Co–Co (2.46 to 2.52 Å) and 32.7 Mo–Co (2.52 to 2.56 Å) bonds per nm², for the two new faces together.", "The slab is bare and stoichiometric. A learned potential (PET-OMat) chose its cut and starting positions, from which r²SCAN relaxed it. A reconstruction may have been missed, and no other thickness was tried.", "The remaining notes are on the crystal's structure and ground state.", "r²SCAN puts the magnetic metals Cr, Fe and Co too low in energy beside many of their compounds, so one that has been made can seem unstable, most of all where that element is among its competing phases.", "A non-collinear magnetic order, of which none was calculated, may be lower.", "r²SCAN can give a metal moments that are too large, or that the real one lacks, and can choose the wrong order."], "caution": "The crystal's structure or ground state is in some doubt; see the notes after the results.", "values": {"surface_energy_J_per_m2": 3.03, "work_function_eV": 4.21, "tensile_surface_stress_averaged_over_directions_N_per_m": 1.6, "outer_atoms_move_out_from_slab_middle_A": {"Mo": -0.25, "Co": -0.11}, "moment_within_spheres_of_topmost_atoms_μB": {"Co": 1.67}, "their_moment_within_spheres_in_the_crystal_μB": {"Co": 1.27}}, "structure": {"cell": {"a": 5.076, "c": 4.132}, "sites": [["Mo", "2c", "1/3", "2/3", 0.25], ["Co", "6h", 0.8374, 0.6748, 0.25]], "relaxed_in": "r²SCAN", "starting_structure": "a measured one from the Crystallography Open Database", "slab": {"atoms": 64, "thickness_A": 12.1, "surface_cell": {"a": 6.58, "b": 9.65, "gamma": 74.4}}}, "ground_state": {"method": "r²SCAN", "program": "dft", "energy_above_hull_meV_per_atom": 102, "magnetic_order": "antiferromagnetic"}, "notes_on_the_results": {"notes": ["Another cut of this face gives 2.95 J/m².", "The remaining notes are on the crystal's structure and ground state.", "In its magnetic order, a distortion strains the crystal by up to 0.9% and shifts atoms by up to 0.01 Å, which is averaged out in the structure that is given."]}, "run_times": {"this_property": ["The learned potential PET-OMat, first guess at the structure, which DFT may not use (16 atoms): 11 s on 4 vCPUs (AMD EPYC).", "The learned potential PET-OMat, screening and relaxations of candidate slabs, 3 runs (at most 96 atoms): from 27 s (1 face) to 2.7 min (9 faces) on 16 vCPUs, summing to 3.6 min.", "r²SCAN relaxation in a fixed cell, 4 runs (spin-polarised, cell with vacuum): from 6.5 min (48 atoms, 40 k-points, 4 steps) to 33 min (64 atoms, 24 k-points, 7 steps) on 16 vCPUs, summing to 77 min.", "r²SCAN single point, 5 runs (spin-polarised): from 72 s (16 atoms, 1,232 k-points) to 10 min (48 atoms, 77 k-points, cell with vacuum) on 16 vCPUs, summing to 21 min.", "r²SCAN single point, 2 runs (64 atoms, 54 k-points, spin-polarised, cell with vacuum): 16 to 17 min each on 32 vCPUs (AMD EPYC).", "Together these used 45 vCPU-hours.", "These runs were for 4 cuts of its faces together."]}}